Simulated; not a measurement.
{"formula": "Co6Ni5Ir", "space_group": "Cmmm", "property": "plasma frequency and Fermi velocity", "method": {"name": "r²SCAN", "program": "The DFT code and BoltzTraP2 26.3.1", "known_error": "In our tests on 28 metals, its plasma frequencies missed the measured ones by 13% in the median and were mostly too high, most of all in the magnets Fe and FeSn, at 1.7 and 2.6 times the measured."}, "notes": ["BoltzTraP2 interpolated the bands from 1760 irreducible k-points. The sums over the Fermi surface are at 300 K, without spin–orbit coupling. The plasma frequency is Drude's, unscreened. All electrons are taken to have one mean free path λ, which isn't calculated. Correlations that make electrons heavier are left out.", "These are the figures of the magnetic order that is given, and can change much with that order.", "The remaining notes are on the crystal's structure and ground state.", "r²SCAN puts the magnetic metals Cr, Fe and Co too low in energy beside many of their compounds, so one that has been made can seem unstable, most of all where that element is among its competing phases.", "The magnetic orders were compared without spin–orbit coupling, which is strong on Ir, and can change which is lowest.", "r²SCAN can give a metal moments that are too large, or that the real one lacks, and can choose the wrong order."], "values": {"plasma_frequency_eV": 5.5, "rms_fermi_velocity_1e5_m_per_s": 4.05, "resistivity_times_mean_free_path_1e-16_ohm_m2": 8.65, "lowest_plasma_frequency_eV": 5.34, "highest_plasma_frequency_eV": 5.62, "resistivity_times_mean_free_path_along_best_axis_1e-16_ohm_m2": 8.18, "resistivity_times_mean_free_path_along_worst_axis_1e-16_ohm_m2": 9.51, "spin_polarisation_of_current_percent": 56}, "structure": {"cell": {"a": 3.564, "b": 10.273, "c": 7.235}, "sites": [["Co", "4k", 0, 0, 0.2445], ["Co", "8n", 0, 0.3312, 0.2461], ["Ni", "2b", 0.5, 0, 0], ["Ni", "4i", 0, 0.1667, 0], ["Ni", "4j", 0, 0.1715, 0.5], ["Ir", "2c", 0.5, 0, 0.5]], "relaxed_in": "r²SCAN", "starting_structure": "a calculated one from the Alexandria database"}, "ground_state": {"method": "r²SCAN", "program": "dft", "energy_above_hull_meV_per_atom": 21, "magnetic_order": "ferromagnetic"}, "notes_on_the_results": {"notes": ["The plasma frequency is 5.62 eV along b, 5.54 along a and 5.34 along c, with a root mean square of 5.50.", "The resistivity times λ is 8.18 × 10⁻¹⁶ Ω m² along b, 8.39 along a and 9.51 along c, with a harmonic mean of 8.65.", "The mean plasma frequency is 4.86 eV for the majority spin and 2.57 eV for the minority spin, which add in squares. In these sums the two spins have 0.17 and 0.61 states per eV and atom, with root-mean-square velocities of 7.67 and 2.14 × 10⁵ m/s. With one relaxation time, the current's spin polarisation is 56%, in favour of the majority spin."]}, "run_times": {"this_property": ["r²SCAN single point with band energies, 14 runs (12 atoms, 750 k-points, spin-polarised): from 23 s (bands at 233 k-points) to 1.7 min (bands at 293 k-points) on 16 vCPUs, summing to 14 min.", "BoltzTraP2, band interpolation and Boltzmann transport, 4 runs (12 atoms): from 33 s (23 bands, 700 irreducible k-points) to 56 s (24 bands, 1,760 irreducible k-points) on 4 vCPUs (AMD EPYC), summing to 3.0 min.", "Together these used 4.0 vCPU-hours."]}}